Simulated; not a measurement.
{"formula": "Th4UO10", "space_group": "R-3m", "property": "electric field gradients and quadrupole couplings", "method": {"name": "r²SCAN+U (U = 1 eV on uranium)", "program": "dft", "known_error": "In our tests on 74 crystals, none a known magnet or with a U, 83 quadrupole couplings lay typically 10% from the measured ones, but small ones can be far off, and in four salts with nearly degenerate d orbitals Fe's Mössbauer splittings were mostly 1.6 to 3 times too large."}, "notes": ["The gradients are for atoms at rest. Vzz is the tensor's principal value of largest size. A coupling is the size of eQVzz/h, for the isotope's tabulated quadrupole moment Q (Stone, IAEA, INDC(NDS)-0833, 2021). A site's number counts its element's sites in the structure's order.", "Spin–orbit coupling is left out, which can move the gradients at and beside Th and U. In our tests it moved some heavy elements' by next to nothing, and Bi's in Bi₂Se₃ by over half.", "We haven't compared a gradient at Th1 and Th2 with measurement, so the known error doesn't cover it.", "The gradients are those of the magnetic state, whose order, uneven filling of the orbitals or slight distortion can give a site a gradient or an asymmetry that the structure's symmetry forbids. Where it makes a site's atoms differ, the largest is given. An NQR line leaves out the hyperfine field of that order, which would split it.", "The remaining notes are on the crystal's structure and ground state.", "The ground state's moments on uranium are the spins alone, without the orbital moments that spin–orbit coupling brings. The real moments on uranium, and their order, may be quite different, or they may vanish.", "In our tests on UO₂, CeO₂ and CeF₃, the gap in r²SCAN+U was about 1 to 3 eV too narrow (against the measured gaps in Chen and Kaltsoyannis, J. Phys. Chem. C 126, 11426, 2022; Lukens et al., Chemical Science, 2023; and Itoh et al., Journal of Luminescence, 2009).", "With spin–orbit coupling a gap in r²SCAN+U is usually too narrow, so it needn't be nearer the real one than the gap without.", "r²SCAN+U can choose the wrong magnetic order, or give one to a crystal that really has none."], "caution": "Some of these results are doubtful; see the notes after them.", "structure": {"cell": {"a": 3.941, "c": 48.389}, "sites": [["Th", "6c", 0, 0, 0.2003], ["Th", "6c", 0, 0, 0.3992], ["U", "3a", 0, 0, 0], ["O", "6c", 0, 0, 0.0491], ["O", "6c", 0, 0, 0.1499], ["O", "6c", 0, 0, 0.2506], ["O", "6c", 0, 0, 0.3492], ["O", "6c", 0, 0, 0.4496]], "relaxed_in": "r²SCAN+U (U = 1 eV on uranium)", "starting_structure": "a calculated one from the Alexandria database"}, "values": {"sites": {"Th1": {"Vzz_1e21_V_per_m2": 3.2, "asymmetry": 0.33, "isotope": "229Th", "quadrupole_coupling_size_MHz": 241, "highest_NQR_line_MHz": 70.8}, "Th2": {"Vzz_1e21_V_per_m2": 2.28, "asymmetry": 0.19, "isotope": "229Th", "quadrupole_coupling_size_MHz": 171, "highest_NQR_line_MHz": 51.0}, "U": {"Vzz_1e21_V_per_m2": null}, "O1": {"Vzz_1e21_V_per_m2": 0.69, "asymmetry": 0.41, "Vzz_axis": "along c (towards a neighbouring U)", "isotope": "17O", "quadrupole_coupling_size_MHz": 0.424, "highest_NQR_line_MHz": 0.123}, "O2": {"Vzz_1e21_V_per_m2": -0.099, "asymmetry": 0.6, "Vzz_axis": "at right angles to c", "isotope": "17O", "quadrupole_coupling_size_MHz": 0.061, "highest_NQR_line_MHz": 0.017}, "O3": {"Vzz_1e21_V_per_m2": -0.093, "asymmetry": 0.48, "Vzz_axis": "at right angles to c", "isotope": "17O", "quadrupole_coupling_size_MHz": 0.058, "highest_NQR_line_MHz": 0.017}, "O4": {"Vzz_1e21_V_per_m2": -0.55, "asymmetry": 0.83, "Vzz_axis": "at 65° to its shortest bond (to U)", "isotope": "17O", "quadrupole_coupling_size_MHz": 0.338, "highest_NQR_line_MHz": 0.092}, "O5": {"Vzz_1e21_V_per_m2": -0.098, "asymmetry": 0.56, "Vzz_axis": "at right angles to c", "isotope": "17O", "quadrupole_coupling_size_MHz": 0.06, "highest_NQR_line_MHz": 0.017}}}, "ground_state": {"method": "r²SCAN+U", "program": "dft", "energy_above_hull_meV_per_atom": 8, "magnetic_order": "ferromagnetic", "kind_of_order_is_decided_in_this_method": false}, "notes_on_the_results": {"notes": ["In 10²¹ V/m², Vzz comes out as +9.35 (asymmetry 0.83) at U. That isn't given as a value, since the f shell may be partly filled, and this calculation can't be relied on for which of its orbitals are filled.", "By Löwdin's projections, O1's p orbital along the axis of Vzz holds 1.62 electrons, and the two across it 1.63 each on average; O2's p orbital along the axis of Vzz holds 1.63 electrons, and the two across it 1.63 each on average; O4's p orbital along the axis of Vzz holds 1.63 electrons, and the two across it 1.62 each on average. These counts move charge from anions to cations, so they compare only between sites with like neighbours, and to about 0.03 electron. In our tests an imbalance of under 0.2 electron followed the gradient poorly.", "Where the asymmetry is near 1, Vzz's sign and axis say little.", "The remaining notes are on the crystal's structure and ground state.", "The magnetic order is undecided, since the lowest states are too close to rank with confidence.", "An order of the f orbitals strains the crystal by up to 0.5% and shifts atoms by up to 0.03 Å, which is averaged out in the structure that is given.", "The electrons with a U may settle in several states, and this is the lowest that a search found in this cell."]}, "run_times": {"this_property": ["r²SCAN+U single point with electric field gradients (15 atoms, 200 k-points, spin-polarised): 14 s on 16 vCPUs (AMD EPYC).", "r²SCAN+U single point (15 atoms, 200 k-points, spin-polarised): 60 s on 16 vCPUs (Intel Xeon).", "Together these used 20 vCPU-minutes."]}}